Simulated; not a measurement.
{"formula": "ZnAl2O4", "space_group": "Fd-3m", "property": "formation and cohesive energy", "units": {"formation energy": "eV per atom", "cohesive energy": "eV per atom"}, "notes": ["The measured volume is a single paper's, mostly at room temperature, and other papers' can differ from it by 1 or 2%.", "These energies are for 0 K, without zero-point motion, and without spin–orbit coupling unless their method names it.", "The starting structure is a measured one from the Crystallography Open Database, with 14 atoms in the primitive cell.", "A method without structure_from relaxed the crystal itself. Its time sums all of its runs on this crystal, with any search of magnetic orders. A method with structure_from starts from that ground state, whose runs its time leaves out, and so does one with relaxed_again_from, which then relaxes the crystal by its own method. Runs on elements and free atoms, which many crystals share, are mostly left out too. Machines differ, so like runs' times can differ severalfold. K-points are counted before symmetry."], "calculated": {"the local density approximation": [{"method": "LDA", "program": "our DFT code", "notes": ["Its PAW files were made for PBE, and in tests two programs' LDA formation energies typically differed by 0.01 eV per atom, and by 0.02 in oxides."], "values": {"formation energy": -2.988}, "vCPU_hours": 0.016, "longest_run": "Our DFT code, LDA relaxation (14 atoms, 4×4×4 k-mesh, 5 steps): 4 s on 4 vCPUs (Intel Xeon)"}], "GGAs": [{"method": "BLYP", "program": "our DFT code", "values": {"formation energy": -2.764}, "vCPU_hours": 0.022, "longest_run": "Our DFT code, BLYP relaxation (14 atoms, 4×4×4 k-mesh, 7 steps): 8 s on 4 vCPUs (Intel Xeon)"}, {"method": "PBE", "program": "VASP 6.6.1", "values": {"formation energy": -2.6}}, {"method": "PBE", "program": "our DFT code", "values": {"formation energy": -2.597}, "vCPU_hours": 0.028, "longest_run": "Our DFT code, PBE single point (14 atoms, 4×4×4 k-mesh, spin-polarised): 9 s on 4 vCPUs (Intel Xeon)"}, {"method": "PBEsol", "program": "our DFT code", "values": {"formation energy": -2.694}, "vCPU_hours": 0.018, "longest_run": "Our DFT code, PBEsol single point (14 atoms, 4×4×4 k-mesh, spin-polarised): 3 s on 4 vCPUs (Intel Xeon)"}, {"method": "PBEsol", "program": "VASP 6.6.1", "values": {"formation energy": -2.704}}, {"method": "revPBE", "program": "our DFT code", "values": {"formation energy": -2.439}, "vCPU_hours": 0.021, "longest_run": "Our DFT code, revPBE relaxation (14 atoms, 4×4×4 k-mesh, 7 steps): 7 s on 4 vCPUs (Intel Xeon)"}, {"method": "RPBE", "program": "our DFT code", "values": {"formation energy": -2.421}, "vCPU_hours": 0.023, "longest_run": "Our DFT code, RPBE relaxation (14 atoms, 4×4×4 k-mesh, 7 steps): 7 s on 4 vCPUs (Intel Xeon)"}], "GGAs with dispersion forces": [{"method": "BEEF-vdW", "program": "VASP 6.6.1", "values": {"formation energy": -2.635}}, {"method": "optB86b-vdW", "program": "VASP 6.6.1", "values": {"formation energy": -2.816}}, {"method": "optB88-vdW", "program": "VASP 6.6.1", "values": {"formation energy": -2.913}}, {"method": "PBE+D3", "program": "our DFT code", "values": {"formation energy": -2.664}, "vCPU_hours": 0.023, "longest_run": "Our DFT code, PBE+D3 relaxation (14 atoms, 4×4×4 k-mesh, 5 steps): 5 s on 4 vCPUs (Intel Xeon)"}, {"method": "rev-vdW-DF2", "program": "VASP 6.6.1", "values": {"formation energy": -2.807}}, {"method": "revPBE+D3", "program": "our DFT code", "values": {"formation energy": -2.573}, "vCPU_hours": 0.02, "longest_run": "Our DFT code, revPBE+D3 relaxation (14 atoms, 4×4×4 k-mesh, 5 steps): 5 s on 4 vCPUs (Intel Xeon)"}, {"method": "rVV10", "program": "VASP 6.6.1", "values": {"formation energy": -2.797}}, {"method": "vdW-DF-cx", "program": "VASP 6.6.1", "values": {"formation energy": -2.763}}, {"method": "vdW-DF2", "program": "VASP 6.6.1", "values": {"formation energy": -2.926}}, {"method": "vdW-DF3-opt2", "program": "VASP 6.6.1", "values": {"formation energy": -2.842}}], "meta-GGAs": [{"method": "LAK", "program": "VASP 6.6.1", "values": {"formation energy": -2.899}}, {"method": "MS2", "program": "VASP 6.6.1", "values": {"formation energy": -2.722}}, {"method": "revTPSS", "program": "VASP 6.6.1", "notes": ["In our tests this functional took one or more elements, which it isn't run on, to energies that seem too low by over 0.1 eV per atom. A compound could do the same."], "values": {"formation energy": -2.658}}, {"method": "r²SCAN", "program": "our DFT code", "values": {"formation energy": -2.897, "cohesive energy": 5.76}, "vCPU_hours": 0.062, "longest_run": "Our DFT code, r²SCAN relaxation (14 atoms, 4×4×4 k-mesh, 4 steps): 17 s on 4 vCPUs (Intel Xeon)"}, {"method": "r²SCAN", "program": "VASP 6.6.1", "values": {"formation energy": -2.908, "cohesive energy": 5.75}}, {"method": "r²SCAN", "program": "ABINIT 10.8.3", "notes": ["With this program's PAW files, the formation energies of some oxides, nitrides and fluorides lay 0.04 to 0.07 eV per atom from another program's in tests."], "values": {"formation energy": -2.879}}, {"method": "r²SCAN+D3", "program": "our DFT code", "values": {"formation energy": -2.93}, "vCPU_hours": 0.03, "longest_run": "Our DFT code, r²SCAN+D3 single point (14 atoms, 4×4×4 k-mesh, spin-polarised): 6 s on 4 vCPUs (Intel Xeon)"}, {"method": "r²SCAN+D4", "program": "our DFT code", "values": {"formation energy": -2.944}, "vCPU_hours": 0.037, "longest_run": "Our DFT code, r²SCAN+D4 single point (14 atoms, 4×4×4 k-mesh, spin-polarised): 8 s on 4 vCPUs (Intel Xeon)"}, {"method": "r²SCAN+rVV10", "program": "our DFT code", "values": {"formation energy": -2.948, "cohesive energy": 5.89}, "vCPU_hours": 0.044, "longest_run": "Our DFT code, r²SCAN+rVV10 relaxation (14 atoms, 4×4×4 k-mesh, 4 steps): 10 s on 4 vCPUs (Intel Xeon)"}, {"method": "SCAN", "program": "VASP 6.6.1", "values": {"formation energy": -2.931}}], "hybrid functionals": [{"method": "B3LYP", "program": "our DFT code", "values": {"formation energy": -2.947}, "vCPU_hours": 0.22, "longest_run": "Our DFT code, B3LYP single point with band energies (14 atoms, 4×4×4 k-mesh, bands at 1 k-point): 20 s on 16 vCPUs (AMD EPYC)"}, {"method": "HSE06", "program": "our DFT code", "values": {"formation energy": -2.763}, "vCPU_hours": 0.41, "longest_run": "Our DFT code, HSE06 relaxation (14 atoms, 3×3×3 k-mesh, 4 steps): 55 s on 16 vCPUs (Intel Xeon)"}, {"method": "HSE06", "program": "VASP 6.6.1", "values": {"formation energy": -2.753}}, {"method": "HSE06+D3", "program": "our DFT code", "values": {"formation energy": -2.821}, "vCPU_hours": 0.2, "longest_run": "Our DFT code, HSE06+D3 relaxation (14 atoms, 3×3×3 k-mesh, 4 steps): 16 s on 16 vCPUs (Intel Xeon)"}, {"method": "HSEsol", "program": "our DFT code", "values": {"formation energy": -2.858}, "vCPU_hours": 0.25, "longest_run": "Our DFT code, HSEsol single point (14 atoms, 4×4×4 k-mesh): 22 s on 16 vCPUs (AMD EPYC)"}, {"method": "PBE0", "program": "our DFT code", "values": {"formation energy": -2.779}, "vCPU_hours": 0.18, "longest_run": "Our DFT code, r²SCAN relaxation (14 atoms, 4×4×4 k-mesh, 4 steps): 17 s on 4 vCPUs (Intel Xeon)"}, {"method": "r²SCAN0", "program": "our DFT code", "values": {"formation energy": -2.983}, "vCPU_hours": 0.34, "longest_run": "Our DFT code, r²SCAN0 relaxation (14 atoms, 3×3×3 k-mesh, 4 steps): 45 s on 16 vCPUs (Intel Xeon)"}, {"method": "r²SCANh", "program": "our DFT code", "values": {"formation energy": -2.933}, "vCPU_hours": 0.2, "longest_run": "Our DFT code, r²SCAN relaxation (14 atoms, 4×4×4 k-mesh, 4 steps): 17 s on 4 vCPUs (Intel Xeon)"}]}, "without_a_value": [{"methods": ["AM05 in VASP"], "why": "It ran, and gave no value of this that we count. Its report says: Elemental O couldn't be calculated in AM05, so there is no formation energy."}, {"methods": ["r²SCAN-L in VASP"], "why": "Our set-up doesn't run it."}, {"methods": ["OFR2 in VASP"], "why": "Our set-up doesn't run it."}]}